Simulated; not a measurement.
{"fragment": "Cl", "formula": "Cl", "face": "IrSi(011)", "about": "Part of a network of reactions for the thermal atomic layer deposition of IrSi on itself. The slab was cut from the crystal at rev-vdW-DF2's lattice (a = 5.556, b = 3.295, c = 6.265 Å), and is 7.4 Å thick, with its lowest 50% of atoms held and Si outermost. In rev-vdW-DF2 it had the lowest surface energy, by only 1 to 3%, of 38 endings of 9 low-index faces that aren't polar, each in its smallest cell, at chemical potentials midway between those of the film's equilibria with its two neighbouring solids. In rev-vdW-DF2's tests of this slab with Cl, CO and an adatom, a finer k-mesh than the energies' moved an energy of adsorption by up to 0.03 eV (1.6%), and more held layers by 0.07 eV (4.1%), where the percentages are of those energies' mean size.", "method": "Plane-wave PAW DFT. rev-vdW-DF2 made the structures and vibrations, from starts that learned potentials proposed, and r²SCAN+rVV10, optB88-vdW and RPBE are single points on those structures. optB88-vdW is close kin to rev-vdW-DF2, so their agreement shows little, and RPBE has no dispersion, so it binds large fragments too weakly. A star marks what is adsorbed. Each fragment is alone in its cell on a clean face, where a film that grows is crowded and rough. Energies are electronic, with no zero-point energy unless they say so. The slab is Ir48Si48, with its lowest 48 atoms held, in a cell of 1.57 nm² by 22.5 Å, with a dipole correction. Its k-mesh is 2×2 shifted for structures and 2×2 shifted for energies, which are extrapolated from a Gaussian smearing of 0.2 eV. Each energy had a search for lower electronic states. rev-vdW-DF2's also tested for a magnet, and the other methods have spin only where it found one. Free molecules and solids were relaxed in rev-vdW-DF2 too, in cells and meshes of their own, and each method has one cutoff for them and the slab. Atoms count as bonded within 1.22 times the sum of their covalent radii plus 0.1 Å, and hollows of different stacking aren't told apart. Wavenumbers are with the slab held still, so by the reduced mass the stretch of a bond to one of its atoms is too low, by up to about half where that atom is much the lighter.", "search": "The learned potential PET-MAD relaxed 32 starts, which were made by docking it at random sites. Another learned potential relaxed 48 more starts. DFT relaxed 2 of the proposed structures.", "known_errors": ["Against 9 binding energies of H, O and small molecules on Ru, Rh and Ir, derived from measurements, the mean absolute error was 0.33 eV (29% of the mean size) in rev-vdW-DF2, 0.49 (43%) in r²SCAN+rVV10, 0.33 (29%) in optB88-vdW and 0.29 (25%) in RPBE. In rev-vdW-DF2, all of them were too strong. RPBE's error is mostly that of NH₃ and two alkanes, which it binds too weakly or not at all. In rev-vdW-DF2, 7 differences between them of over 0.2 eV (0.61 on average) were 25% off, and 100% had the right sign. So rev-vdW-DF2 missed our pass mark (0.2 eV and 25%, with differences under 50% off and 85% right in sign). Trends between faces are barely tested. No measured case had a halogen, a precursor or a large ligand, or was on Mo or a compound.", "A random 75 early fragments were searched again, about three times as hard and from another seed. In rev-vdW-DF2 that found a state over 0.1 eV lower (3% of a mean formation energy) in 6 of them, by at most 0.8 eV. The larger ones among them had had about 50 to 65 starts on PET-MAD, where later ones have 112."], "adsorption_energy_eV": {"reaction": "Cl(g) → Cl*", "unpaired_electrons_in_the_gas": 1, "rev-vdW-DF2": -3.65, "r²SCAN+rVV10": -3.8, "optB88-vdW": -3.61, "RPBE": -3.3, "range": "0.50 eV, 14% of their mean size (0.19 eV without RPBE)", "signs": "agree"}, "formation_energy_eV": {"reaction": "HCl(g) → Cl* + 0.5 H2(g)", "rev-vdW-DF2": -1.37, "r²SCAN+rVV10": -1.53, "optB88-vdW": -1.4, "RPBE": -1.09, "range": "0.44 eV, 33% of their mean size (0.16 eV without RPBE)", "signs": "agree"}, "desorption": {"about": "Whole, by detailed balance with an ideal gas, assuming that every collision sticks with no barrier, on 15 sites a nm². It may react sooner. The adsorbate's atoms vibrate harmonically on a rigid slab, with imaginary modes and those under 50 cm⁻¹ raised to that, which understates the entropy of what is loosely bound.", "°C": [200, 300, 400], "rev-vdW-DF2_zero_point_change_on_adsorbing_eV": 0.03, "free_energy_of_adsorption_at_10_Pa_eV": {"rev-vdW-DF2": [-2.66, -2.46, -2.26], "r²SCAN+rVV10": [-2.82, -2.62, -2.41], "optB88-vdW": [-2.62, -2.42, -2.22], "RPBE": [-2.31, -2.11, -1.91]}, "log10_rate_constant_per_s": {"rev-vdW-DF2": [-24.2, -17.6, -12.9], "r²SCAN+rVV10": [-25.9, -18.9, -14.0], "optB88-vdW": [-23.8, -17.2, -12.6], "RPBE": [-20.5, -14.5, -10.2], "range": [5.4, 4.4, 3.8], "range_without_RPBE": [2.1, 1.7, 1.4]}}, "in_rev-vdW-DF2": {"bonded": "Cl to 1 Si", "bonds_to_the_slab_Å": {"Cl1–Si(s)": [2.09]}, "bader_charge_e": -0.73, "work_function_eV": {"clean": 4.95, "with_it": 5.17}, "largest_move_of_a_slab_atom_Å": 0.19, "wavenumbers_cm-1": "69 84 325", "poses_and_their_eV_above_it_on_the_structures_mesh": [["Cl to 1 Si", 0.0], ["Cl to 2 Ir", 0.83]], "structure_Å": "Cl1 0.00 0.00 2.26; Si(s) -0.22 0.08 0.19"}, "run_times": ["a search for a fragment's poses with the learned potential PET-MAD (97 atoms): 116 s on 16 vCPUs (Intel Xeon).", "relaxations with a learned potential, and not DFT (97 atoms): 4 s on one shared H100.", "rev-vdW-DF2 relaxation of a slab, 3 runs (96 to 97 atoms): 55 to 100 s each on 16 vCPUs (AMD EPYC).", "rev-vdW-DF2 single point on a slab, with a search for lower electronic states, 3 runs (96 to 97 atoms): 24 to 556 s each on 16 vCPUs (AMD EPYC, Intel Xeon).", "r²SCAN+rVV10 single point on a slab, with a search for lower electronic states, 2 runs (96 to 97 atoms): 126 to 337 s each on 16 vCPUs (AMD EPYC, Intel Xeon).", "optB88-vdW single point on a slab, with a search for lower electronic states, 2 runs (96 to 97 atoms): 24 to 60 s each on 16 vCPUs (AMD EPYC, Intel Xeon).", "RPBE single point on a slab, with a search for lower electronic states, 2 runs (96 to 97 atoms): 22 to 25 s each on 16 vCPUs (AMD EPYC).", "rev-vdW-DF2 force constants of an adsorbate by finite differences in the DFT code (97 atoms): 196 s on 16 vCPUs (Intel Xeon)."]}